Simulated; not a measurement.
{"formula": "C2H2AgClN2S2", "space_group": "P2_12_12_1", "property": "surface energy and band edges", "of": {"face": "(1 0 1)", "termination": "AgS, with AgS at 0.25 Å and H at 0.41 Å beneath it as cut"}, "method": {"name": "r²SCAN+rVV10 on a slab", "program": "dft"}, "notes": ["The cut breaks 2.5 Ag–Cl (2.59 to 2.65 Å) and 2.5 Ag–S (2.51 Å) bonds per nm², for the two new faces together.", "The slab is bare and stoichiometric. A learned potential (PET-OMat) chose its cut and starting positions, from which r²SCAN+rVV10 relaxed it.", "The remaining notes are on the crystal's structure and ground state.", "r²SCAN+rVV10 puts Cu's and Ag's filled d levels too high, so such a compound's gap is typically 0.6 to 1.1 eV too narrow, and can close."], "caution": "Some of these results are doubtful; see the notes after them.", "values": {"surface_energy_J_per_m2": null, "ionisation_energy_eV": null, "electron_affinity_eV": null}, "structure": {"cell": {"a": 3.854, "b": 8.415, "c": 18.493}, "sites": [["Ag", "4a", 0.035, 0.0306, 0.1881], ["C", "4a", 0.0315, 0.0264, 0.9415], ["C", "4a", 0.2266, 0.3537, 0.6482], ["N", "4a", 0.0465, 0.8799, 0.962], ["N", "4a", 0.099, 0.2855, 0.5887], ["H", "4a", 0.1313, 0.1227, 0.974], ["H", "4a", 0.0963, 0.1645, 0.58], ["S", "4a", 0.0775, 0.74, 0.2181], ["S", "4a", 0.1583, 0.5565, 0.6422], ["Cl", "4a", 0.0245, 0.4129, 0.9048]], "relaxed_in": "r²SCAN+rVV10", "starting_structure": "a measured one from the Crystallography Open Database", "slab": {"atoms": 120, "thickness_A": 11.3, "surface_cell": {"a": 8.42, "b": 18.89, "gamma": 90.0}}}, "ground_state": {"method": "r²SCAN+rVV10", "program": "dft", "energy_above_hull_meV_per_atom": 237, "magnetic_order": "none"}, "notes_on_the_results": {"notes": ["More than 3.5 Å below the face, neighbouring atoms move 0.5 Å against each other as the slab relaxes, so it may no longer be a piece of this crystal. So its figures are unreliable, and none is given as a value."], "on_the_method": {"known_error": "None applies, since it gives no value."}}, "run_times": {"this_property": ["The learned potential PET-OMat, first guess at the structure, which DFT may not use (40 atoms): 13 s on 4 vCPUs (Intel Xeon).", "The learned potential PET-OMat, screening and relaxations of candidate slabs, 4 runs: from 2.9 min (at most 128 atoms, 1 face) to 18 min (at most 128 atoms, 10 faces) on 16 vCPUs (AMD EPYC), summing to 41 min.", "r²SCAN+rVV10 relaxation in a fixed cell, 10 runs (cell with vacuum): from 37 s (40 atoms, 10 k-points, 9 steps) to 2.5 min (80 atoms, 5 k-points, 9 steps) on 16 vCPUs (Intel Xeon), summing to 15 min.", "r²SCAN+rVV10 single point, 17 runs: from 13 s (40 atoms, 8 k-points, cell with vacuum) to 1.8 min (120 atoms, 12 k-points, cell with vacuum) on 16 vCPUs (Intel Xeon), summing to 12 min.", "r²SCAN+rVV10 single point with band energies, 6 runs: from 12 s (40 atoms, 18 k-points, bands at 1 k-point) to 3.5 min (120 atoms, 12 k-points, bands at 15 k-points, cell with vacuum) on 16 vCPUs (Intel Xeon), summing to 12 min.", "HSE06 single point with band energies (40 atoms, 24 k-points, bands at 2 k-points): 49 s on 32 vCPUs (AMD EPYC).", "HSE06 single point, 4 runs (cell with vacuum): from 76 s (40 atoms, 8 k-points) to 3.5 min (80 atoms, 4 k-points) on 16 vCPUs (Intel Xeon), summing to 9.8 min.", "Together these used 24 vCPU-hours.", "These runs were for 6 cuts of its faces together."]}}